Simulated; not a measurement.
{"material": "amorphous SiO₂/largely crystalline HfO₂ with an oxide layer of 50% Mg and 50% Sm", "family": "dipole layers between amorphous silica and largely crystalline hafnia", "design": {"dopant": "Mg", "codopant": "Sm", "share": 50}, "added_cations_1e14_per_cm2": {"Mg": 3.63, "Sm": 3.63}, "method": "Learned potentials made this structure. NEP89 quenched the two films, and PET-MAD relaxed them, and then, with every mass set to 25 u, melted the middle of the stack at 5000 K, held it at 3200 K for 4.5 ps, cooled it to 1400 K in 9 ps and then to 100 K, and relaxed it. r²SCAN in our DFT code at 500 eV (PAW, Γ point, dipole correction) then relaxed it for up to 12 steps, towards 0.12 eV/Å. Atoms tagged 0 stayed where the potentials put them, and those tagged 2 moved as one body. The undoped stacks' and crystalline oxides' values were calculated beforehand in our DFT code, with the same PAW files. A threshold shift is the vacuum step of a blank, which is the same stack with a layer of HfO₂, less this stack's. The learned potential is poor for open 4f shells, so it melted Y in place of Sm, and only the DFT relaxation tells the two apart. There Sm is trivalent, with its 4f electrons held in the core, so their levels are left out of the gap.", "check_against_measurements": "This method missed its check: for six elements, differences between mean shifts were 0.32 V off, where 0.25 was allowed and predicting no change gives 0.44. That supports a large change's direction, and not its size. The other quantities are unchecked. No measured shift was compared for Sm.", "limits": "There is no silicon channel, gate metal or fixed charge, and the layer was put at the interface by hand. The potentials have no explicit long-range electrostatics. PET-MAD's energies favour large dipoles more than r²SCAN's do, so it probably exaggerates differences between layers. The slab's free faces can set its gap. The melt's height is fixed by an assumed volume for each oxide, which the added thickness mostly repeats.", "note": "This is one small glass. Its step scatters from glass to glass by 0.6 to 1.2 V, depending on the layer, so only the mean of many is a prediction. A state's shares are as our DFT code divides it among the atoms, and another division would give other shares.", "caution": "Some of these results are doubtful; see the notes after them.", "zero_of_the_shifts": "The blank only adds HfO₂ to HfO₂, which should shift nothing, yet its vacuum step lies 0.26 ± 0.05 V from that of the stack with no layer, for an unknown cause. So the zero of these shifts is unsure by about that much, and those from the blank were mostly more negative than the measured ones.", "threshold_shift_of_all_cells_V": {"mean": -0.436, "standard_error": 0.072, "cells": 128, "mean_from_the_stack_with_no_layer": -0.172}, "r2SCAN": {"vacuum_step_hafnia_less_silica_eV": -2.809, "slab_gap_eV": 2.365, "highest_filled_state_shares": {"O": 0.94, "Si": 0.04, "Hf": 0.0, "Mg": 0.01, "Sm": 0.0}, "lowest_empty_state_shares": {"O": 0.43, "Si": 0.0, "Hf": 0.53, "Mg": 0.0, "Sm": 0.05}, "threshold_shift_V": 1.309, "largest_force_left_eV_per_angstrom": 0.09, "dopants": {"Mg": {"effective_coordination_number": 3.56, "oxygen_bond_angstrom": 1.993, "share_of_its_oxygens_on_Si": 0.67, "share_of_its_oxygens_on_Hf": 0.42}, "Sm": {"effective_coordination_number": 6.0, "oxygen_bond_angstrom": 2.368, "share_of_its_oxygens_on_Si": 0.58, "share_of_its_oxygens_on_Hf": 0.62}}, "Si_O_Si_bridges": 39, "oxygens_on_one_Si": 18, "O_O_bonds": 0}, "structure_from_the_learned_potentials": {"cell_angstrom": [10.5, 10.5, 29.0], "elements": "O Si O O O O Si O O O Si O O O Si O O Si O Si O Si O O O Si O Si Si O Si Si O O O O Si O O O O O Si O O O O O Si Si Si Si O O O O O O O O Si O O Si Si Si O O Si O Si O O Hf O Hf Hf Hf Hf O Hf O Hf Hf O O Hf O Hf O Hf O Hf O O Hf O O O Hf O Hf O O O O O O O O O O Hf O O O O O O O O O O O Hf Hf Hf O Hf O O Hf O O O O Hf O Hf O Hf O O O Mg O O O Mg O Sm O O Mg Mg O O O Sm Sm O Sm", "tags": "010100001001101001000101011101000010001111011110110101011011111010010011112211221221121212112222111112212221122121222111122212211112121112222121111111111111111111", "positions_angstrom": [[2.121, 7.28, 5.364], [6.805, 10.38, 12.444], [10.264, 1.556, 8.099], [4.498, 5.773, 15.763], [2.691, 8.242, 7.854], [8.355, 8.876, 6.919], [4.831, 10.38, 6.248], [0.05, 10.174, 6.138], [6.225, 0.944, 16.753], [6.27, 8.581, 8.487], [0.687, 0.964, 6.876], [1.231, 7.003, 12.665], [1.511, 2.609, 10.046], [10.127, 7.461, 5.735], [4.336, 5.165, 12.464], [0.096, 8.623, 8.151], [5.405, 4.219, 6.514], [6.194, 5.831, 10.079], [1.073, 3.748, 7.704], [0.381, 2.865, 8.858], [3.674, 9.359, 5.67], [4.848, 1.779, 16.46], [3.021, 3.514, 5.841], [8.819, 10.186, 10.012], [0.8, 4.905, 5.38], [4.213, 4.282, 15.187], [5.105, 3.332, 16.196], [6.062, 7.493, 12.474], [0.868, 6.426, 5.948], [5.465, 4.917, 11.271], [1.425, 3.586, 6.129], [3.498, 0.993, 8.47], [4.831, 1.484, 5.774], [4.603, 10.494, 7.84], [7.727, 5.406, 9.858], [6.742, 6.724, 6.757], [9.913, 8.779, 6.689], [4.023, 2.496, 8.073], [3.243, 0.714, 10.022], [8.025, 3.573, 11.654], [9.725, 8.046, 11.284], [6.372, 0.553, 11.06], [6.857, 8.356, 7.001], [2.677, 3.824, 15.092], [2.809, 4.946, 12.349], [9.63, 3.627, 9.515], [6.51, 0.936, 13.621], [1.055, 6.288, 7.567], [8.867, 4.497, 10.648], [8.21, 7.41, 14.67], [1.317, 7.613, 8.457], [0.362, 6.903, 11.316], [0.813, 2.128, 5.726], [10.039, 5.476, 11.291], [2.126, 0.716, 7.618], [5.819, 9.075, 12.86], [4.102, 2.742, 11.278], [6.137, 9.443, 6.005], [8.297, 9.78, 12.559], [1.336, 7.178, 10.014], [0.998, 0.683, 13.178], [0.201, 10.38, 12.028], [6.219, 7.289, 10.877], [5.452, 5.758, 7.127], [9.421, 9.63, 11.339], [3.242, 7.932, 6.336], [4.287, 6.706, 6.521], [1.649, 9.955, 14.181], [4.372, 2.923, 6.53], [5.309, 5.519, 8.734], [2.741, 1.987, 10.959], [9.832, 7.565, 14.745], [5.758, 2.214, 19.063], [3.687, 7.312, 16.665], [2.534, 3.35, 21.615], [4.284, 4.764, 22.101], [0.418, 6.447, 16.269], [9.851, 7.955, 19.202], [4.284, 10.011, 22.114], [6.038, 5.876, 21.82], [5.874, 8.248, 19.216], [9.533, 3.346, 21.619], [0.784, 4.761, 22.101], [2.418, 9.154, 19.448], [3.818, 7.457, 19.254], [2.534, 0.624, 21.818], [0.102, 1.0, 18.353], [4.283, 8.637, 23.586], [9.624, 3.903, 19.188], [7.78, 3.388, 23.573], [7.38, 1.015, 18.481], [7.378, 7.037, 13.315], [9.535, 2.095, 23.202], [2.533, 8.598, 21.631], [4.28, 3.392, 23.571], [0.785, 10.009, 22.114], [0.217, 4.832, 15.222], [7.904, 4.79, 20.088], [9.728, 5.801, 18.129], [7.707, 5.917, 17.648], [8.972, 1.93, 19.365], [7.786, 4.762, 22.104], [0.784, 6.196, 23.631], [7.105, 9.956, 19.599], [4.285, 0.953, 23.631], [6.031, 3.351, 21.617], [6.032, 8.599, 21.631], [0.881, 4.624, 19.981], [3.857, 8.794, 15.17], [0.785, 0.952, 23.632], [0.787, 3.39, 23.571], [0.932, 0.587, 16.556], [2.534, 7.343, 23.21], [2.044, 7.052, 15.301], [7.79, 6.195, 23.634], [9.534, 0.618, 21.823], [6.036, 0.624, 21.82], [7.844, 7.556, 18.988], [7.632, 3.927, 17.879], [8.919, 0.273, 17.344], [10.239, 8.271, 17.291], [9.535, 5.874, 21.816], [9.532, 8.595, 21.629], [4.284, 6.197, 23.63], [6.123, 4.143, 19.419], [7.783, 10.009, 22.116], [6.034, 2.1, 23.201], [1.917, 0.77, 19.224], [2.494, 5.817, 19.44], [4.097, 4.458, 19.911], [0.262, 9.703, 19.692], [2.535, 2.1, 23.2], [2.601, 9.034, 17.461], [2.533, 5.876, 21.815], [4.982, 4.204, 13.688], [4.217, 10.031, 19.975], [2.709, 10.406, 15.984], [7.784, 0.95, 23.636], [9.536, 7.342, 23.21], [0.784, 8.637, 23.586], [6.036, 7.345, 23.212], [1.206, 7.358, 19.718], [7.78, 8.636, 23.587], [5.897, 5.991, 18.55], [1.542, 5.252, 13.738], [4.664, 6.758, 12.914], [2.191, 5.985, 17.528], [0.234, 2.946, 17.744], [0.813, 2.993, 15.645], [3.616, 1.434, 17.458], [6.097, 2.675, 12.058], [7.805, 6.294, 15.764], [0.165, 1.534, 14.26], [2.437, 8.111, 13.71], [7.013, 9.982, 9.486], [2.164, 1.479, 12.41], [4.242, 0.965, 15.162], [7.782, 8.9, 15.201], [5.839, 9.802, 15.207], [9.81, 9.824, 15.544], [5.457, 8.482, 17.306], [3.617, 1.86, 19.685]]}, "structure_after_r2SCAN": {"cell_angstrom": [10.5, 10.5, 29.0], "elements": "O Si O O O O Si O O O Si O O O Si O O Si O Si O Si O O O Si O Si Si O Si Si O O O O Si O O O O O Si O O O O O Si Si Si Si O O O O O O O O Si O O Si Si Si O O Si O Si O O Hf O Hf Hf Hf Hf O Hf O Hf Hf O O Hf O Hf O Hf O Hf O O Hf O O O Hf O Hf O O O O O O O O O O Hf O O O O O O O O O O O Hf Hf Hf O Hf O O Hf O O O O Hf O Hf O Hf O O O Mg O O O Mg O Sm O O Mg Mg O O O Sm Sm O Sm", "tags": "010100001001101001000101011101000010001111011110110101011011111010010011112211221221121212112222111112212221122121222111122212211112121112222121111111111111111111", "positions_angstrom": [[2.121, 7.28, 5.364], [6.669, 10.335, 12.452], [10.264, 1.556, 8.099], [3.982, 5.813, 15.67], [2.691, 8.242, 7.854], [8.355, 8.876, 6.919], [4.831, 10.38, 6.248], [0.05, 10.174, 6.138], [5.651, 0.957, 16.61], [6.27, 8.581, 8.487], [0.687, 0.964, 6.876], [0.977, 7.042, 12.6], [1.476, 2.616, 10.048], [10.127, 7.461, 5.735], [4.066, 5.154, 12.333], [0.096, 8.623, 8.151], [5.405, 4.219, 6.514], [6.116, 5.838, 10.082], [1.073, 3.748, 7.704], [0.381, 2.865, 8.858], [3.674, 9.359, 5.67], [4.277, 1.772, 16.284], [3.021, 3.514, 5.841], [8.512, 10.245, 9.936], [0.8, 4.905, 5.38], [3.724, 4.332, 15.059], [4.513, 3.349, 16.132], [5.734, 7.483, 12.319], [0.868, 6.426, 5.948], [5.351, 4.946, 11.279], [1.425, 3.586, 6.129], [3.498, 0.993, 8.47], [4.831, 1.484, 5.774], [4.603, 10.494, 7.84], [7.657, 5.424, 9.923], [6.742, 6.724, 6.757], [9.913, 8.779, 6.689], [4.023, 2.496, 8.073], [3.251, 0.74, 10.028], [8.024, 3.54, 11.657], [9.554, 8.06, 11.073], [6.223, 0.596, 11.123], [6.857, 8.356, 7.001], [2.202, 3.871, 14.866], [2.538, 4.954, 12.15], [9.606, 3.645, 9.483], [6.454, 0.82, 13.712], [1.055, 6.288, 7.567], [8.814, 4.476, 10.624], [7.802, 7.24, 14.454], [1.317, 7.613, 8.457], [0.204, 6.938, 11.21], [0.813, 2.128, 5.726], [9.961, 5.472, 11.28], [2.126, 0.716, 7.618], [5.607, 9.064, 12.749], [3.998, 2.789, 11.354], [6.137, 9.443, 6.005], [8.19, 9.735, 12.543], [1.289, 7.183, 10.008], [0.718, 0.721, 12.957], [0.007, 10.446, 11.74], [5.964, 7.331, 10.742], [5.452, 5.758, 7.127], [9.214, 9.632, 11.174], [3.242, 7.932, 6.336], [4.287, 6.706, 6.521], [1.196, 9.968, 14.005], [4.372, 2.923, 6.53], [5.309, 5.519, 8.734], [2.684, 1.991, 10.961], [9.397, 7.521, 14.473], [5.188, 2.133, 18.875], [3.06, 7.281, 16.606], [1.781, 3.219, 21.41], [3.531, 4.633, 21.896], [-0.16, 6.392, 16.035], [9.177, 7.93, 18.927], [3.531, 9.88, 21.909], [5.285, 5.745, 21.616], [5.223, 8.125, 19.091], [8.78, 3.216, 21.414], [0.031, 4.631, 21.896], [1.71, 9.091, 19.239], [3.122, 7.362, 19.005], [1.781, 0.493, 21.613], [-0.543, 0.949, 18.067], [3.53, 8.507, 23.381], [8.925, 3.849, 18.91], [7.027, 3.258, 23.369], [6.778, 0.882, 18.333], [7.037, 6.888, 13.08], [8.782, 1.965, 22.998], [1.78, 8.467, 21.426], [3.527, 3.261, 23.367], [0.032, 9.879, 21.909], [-0.259, 4.824, 14.918], [7.182, 4.655, 19.892], [9.051, 5.758, 17.918], [7.06, 5.898, 17.382], [8.342, 1.863, 19.123], [7.033, 4.631, 21.899], [0.03, 6.065, 23.427], [6.511, 9.855, 19.522], [3.532, 0.822, 23.426], [5.278, 3.221, 21.412], [5.278, 8.468, 21.426], [0.153, 4.538, 19.776], [3.317, 8.788, 15.089], [0.032, 0.821, 23.428], [0.034, 3.26, 23.367], [0.33, 0.578, 16.298], [1.781, 7.212, 23.005], [1.499, 7.111, 15.24], [7.036, 6.065, 23.43], [8.781, 0.488, 21.618], [5.283, 0.494, 21.616], [7.183, 7.486, 18.754], [6.989, 3.938, 17.639], [8.278, 0.175, 17.118], [9.632, 8.224, 17.065], [8.782, 5.743, 21.612], [8.779, 8.465, 21.424], [3.531, 6.066, 23.425], [5.436, 4.093, 19.141], [7.03, 9.879, 21.911], [5.281, 1.969, 22.996], [1.264, 0.685, 18.941], [1.772, 5.729, 19.245], [3.397, 4.374, 19.698], [-0.409, 9.658, 19.541], [1.782, 1.97, 22.995], [1.958, 9.018, 17.282], [1.78, 5.745, 21.611], [4.631, 4.267, 13.655], [3.523, 9.911, 19.8], [2.156, 10.415, 15.83], [7.031, 0.82, 23.431], [8.783, 7.211, 23.005], [0.031, 8.506, 23.381], [5.283, 7.214, 23.007], [0.512, 7.29, 19.459], [7.026, 8.505, 23.383], [5.232, 5.963, 18.334], [1.117, 5.189, 13.433], [4.337, 6.78, 12.773], [1.549, 5.843, 17.339], [-0.432, 2.904, 17.489], [0.319, 3.01, 15.373], [3.033, 1.388, 17.259], [6.044, 2.719, 12.188], [7.483, 6.054, 15.496], [-0.192, 1.609, 13.941], [2.061, 8.137, 13.657], [6.704, 10.116, 9.425], [2.018, 1.43, 12.347], [3.717, 0.978, 14.964], [7.26, 8.637, 15.083], [5.358, 9.708, 15.146], [9.222, 9.872, 15.082], [4.856, 8.494, 17.217], [2.981, 1.798, 19.55]]}, "notes_on_the_results": {"known_limit": "Where our DFT code holds a lanthanide's 4f shell in the core, it uses pslibrary's PAW files with an added f projector. That projector was set by agreement with VASP, so a repeat in VASP isn't wholly independent. "}, "run_times": ["melt and quench of 2 cells with the learned potential PET-MAD, 64 runs (162 atoms): 2,073 to 5,385 s each on 4 vCPUs (AMD EPYC, Intel Xeon).", "r²SCAN relaxation in our DFT code, 128 runs (162 atoms): 126 to 837 s each on 16 vCPUs (AMD EPYC, Intel Xeon).", "HSE06 single point in our DFT code, 4 runs (162 atoms): 454 to 574 s each on 16 vCPUs (AMD EPYC)."]}